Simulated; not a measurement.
{"formula": "RbInW2O8", "space_group": "P-3m1", "property": "electric field gradients and quadrupole couplings", "method": {"name": "r²SCAN", "program": "dft", "known_error": "In our tests on 74 crystals, 83 quadrupole couplings of various elements lay typically 10% from the measured ones, and within 25% four times in five, though small ones can be far off."}, "notes": ["The gradients are for atoms at rest. Vzz is the tensor's principal value of largest size. A coupling is the size of eQVzz/h, for the isotope's tabulated quadrupole moment Q (Stone, IAEA, INDC(NDS)-0833, 2021). A site's number counts its element's sites in the structure's order.", "Spin–orbit coupling is left out, which can move the gradients at and beside In and W. In our tests it moved some heavy elements' by next to nothing, and Bi's in Bi₂Se₃ by over half.", "We haven't compared a gradient at W with measurement, so the known error doesn't cover it.", "The remaining notes are on the crystal's structure and ground state.", "A real form can lie above another if it is made at high pressure or temperature. DFT can also misrank two forms, as r²SCAN puts rutile above anatase, and hcp Co above bcc.", "In a wide-gap oxide of Ti, V, Nb, Ta, Mo or W, the gap in r²SCAN is typically 0 to 15% below the measured edge of absorption, by our tests."], "caution": "The crystal's structure or ground state is in some doubt; see the notes after the results.", "structure": {"cell": {"a": 5.875, "c": 7.584}, "sites": [["Rb", "1a", 0, 0, 0], ["In", "1b", 0, 0, 0.5], ["W", "2d", "1/3", "2/3", 0.2564], ["O", "2d", "1/3", "2/3", 0.0274], ["O", "6i", 0.1664, 0.8336, 0.3298]], "relaxed_in": "r²SCAN", "starting_structure": "a calculated one from the Materials Project"}, "values": {"sites": {"Rb": {"Vzz_1e21_V_per_m2": -4.31, "asymmetry": 0.0, "isotope": "87Rb", "quadrupole_coupling_size_MHz": 13.9, "highest_NQR_line_MHz": 6.95}, "In": {"Vzz_1e21_V_per_m2": -1.99, "asymmetry": 0.0, "Vzz_axis": "along c", "isotope": "115In", "quadrupole_coupling_size_MHz": 37.1, "highest_NQR_line_MHz": 6.18}, "W": {"Vzz_1e21_V_per_m2": 3.82, "asymmetry": 0.0}, "O1": {"Vzz_1e21_V_per_m2": 0.21, "asymmetry": 0.0, "isotope": "17O", "quadrupole_coupling_size_MHz": 0.13, "highest_NQR_line_MHz": 0.039}, "O2": {"Vzz_1e21_V_per_m2": 4.86, "asymmetry": 0.23, "isotope": "17O", "quadrupole_coupling_size_MHz": 3.01, "highest_NQR_line_MHz": 0.894}}}, "ground_state": {"method": "r²SCAN", "program": "dft", "energy_above_hull_meV_per_atom": 18, "magnetic_order": "none"}, "notes_on_the_results": {"notes": ["By Löwdin's projections, In's p orbital along the axis of Vzz holds 0.41 electrons, and the two across it 0.37 each on average. These counts move charge from anions to cations, so they compare only between sites with like neighbours, and to about 0.03 electron. In our tests an imbalance of under 0.2 electron followed the gradient poorly.", "The remaining notes are on the crystal's structure and ground state.", "Another structure of this formula, one built by analogy with a form of RbGdW₂O₈, in space group C2/c, lies 17 meV per atom below the crystal."]}, "run_times": {"this_property": ["r²SCAN single point with electric field gradients (12 atoms, 240 k-points): 12 s on 4 vCPUs (AMD EPYC).", "r²SCAN single point (12 atoms, 240 k-points): 13 s on 4 vCPUs (AMD EPYC).", "Together these used 1.7 vCPU-minutes."]}}